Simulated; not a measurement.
{"material": "OsO₂ on Ge(110)", "family": "metallic compounds on silicon and germanium", "design": {"semiconductor": "Ge", "face": "(110)", "contact": "OsO2"}, "name": "OsO₂ on Ge(110)", "semiconductor": "Ge", "semiconductor_face": "(110)", "contact": "OsO2", "contact_structure": "relaxed from COD 9007542", "contact_space_group": "P4_2/mnm", "spin": "none, so any magnetic order is left out", "terminating_element": null, "segregated_element": null, "method": "Periodic cells of alternating semiconductor and contact, each with two interfaces and its own orientation of the contact, which takes the strain. The learned potential PET-MAD chose each cell's endings and arrangement. Our DFT code then relaxed all but the semiconductor's middle in r²SCAN (PAW, 480 eV). A barrier joins r²SCAN's Fermi level to the bulk's HSE06 band edges through the electrostatic potential in that middle, with spin–orbit coupling in the valence edge. It and the interface energy are means of the cell's two interfaces. The interface energy is against the bulk semiconductor and the strained contact, whose strain energy is the learned potential's, at the chemical potentials given, which are in the middle of any range that is left free, and against the pure element for any added atoms. That with no reservoir has each cell at the potentials that favour it least, of those that the two crystals allow. A relaxation has settled once its forces are under 0.12 eV/Å and the next step promises under 0.03 eV, or once they are under 0.35 eV/Å and two steps have gained under 0.03 eV.", "check_against_measurements": {"summary": "This method failed its comparison with measurements on such contacts. Against published barriers of 12 compound contacts on Si and Ge, half of them sputtered nitrides and most with one reading, it was 0.30 eV off (root mean square). The difference between two contacts was 0.36 eV off, which is worse than the 0.26 eV of predicting none, and had the right sign in only 7 of 18 pairs that differ by 0.2 eV or more. Three of the nitrides, including the worst miss, had an amorphous layer at the interface, which the calculation lacks, but it fails without them too. SiGe and interface energies are unchecked. So these values are this method's, and aren't known to be a real contact's.", "properties": {}}, "known_limit": "In the comparison with measurements, six of the seven contacts on Ge whose electron barriers were calculated under 0.35 eV measure 0.49 to 0.60 eV. So a low calculated electron barrier on Ge, or a high one for holes, is probably not a real contact's.", "notes": ["every interface is clean and at 0 K; the search lets the outer 3 to 4 Å of each crystal mix, which for a reactive metal can take up most or all of the contact, as that may be only 11 Å thick", "the search is short and can miss the lowest arrangement, and the barriers have no image lowering or band bending", "the k-mesh is shifted to leave out the zone's centre, so states at a band's very edge aren't sampled; a negative barrier means that the Fermi level lies in the band, and its size is rough", "VASP supplied the band edges' small steps from the k-mesh to the true extrema, and the spin–orbit shift"], "caution": "Some of these results are doubtful; see the notes after them.", "electron_barrier_eV": 0.12, "hole_barrier_eV": 0.53, "hse06_band_gap_eV": 0.65, "interface_energy_J_per_m2": -1.71, "interface_energy_with_no_reservoir_J_per_m2": -0.33, "values_are": "means over the cells", "cells_without_a_result": 0, "barrier_standard_error_eV": 0.14, "barrier_standard_error_is": "from the 0.14 eV by which such a contact's cells usually scatter", "chemical_potentials_against_the_elements_eV": {"Ge": 0.0, "Os": -1.57, "O": -0.79}, "cells": [{"contact_face": "(100)", "contact_strains_percent": [3.8, 2.6], "area_angstrom2": 45.6, "formula": "Ge56O46Os18", "electron_barrier_eV": 0.12, "hole_barrier_eV": 0.53, "interface_energy_J_per_m2": -1.71, "rough_electron_barriers_at_the_semiconductors_upper_and_lower_faces_from_the_field_in_its_middle_eV": [0.0, 0.24], "k_mesh": [6, 4, 1], "largest_force_eV_per_angstrom": 0.11, "relaxation_settled": true, "thickest_mixed_layer_angstrom": 1.7, "contact_atoms": 64, "contact_atoms_over_3.6_angstrom_from_the_semiconductors": 36, "structure_from_the_learned_potential": {"lattice_angstrom": [[0.0, 5.676, 0.0], [-8.027, 0.0, 0.0], [2.169, 0.559, 42.513]], "species": ["O", "O", "O", "O", "O", "O", "Os", "Os", "Os", "O", "O", "O", "O", "O", "O", "Ge", "Ge", "Ge", "Ge", "O", "O", "Ge", "Ge", "Ge", "Ge", "Ge", "Ge", "Ge", "Ge", "Ge", "Ge", "Ge", "Ge", "Ge", "Ge", "Ge", "Ge", "Ge", "Ge", "Ge", "Ge", "Ge", "Ge", "Ge", "Ge", "Ge", "Ge", "Ge", "Ge", "Ge", "Ge", "Ge", "Ge", "Ge", "Ge", "Ge", "Ge", "Ge", "Ge", "Ge", "Ge", "Ge", "Ge", "Ge", "Ge", "Ge", "Ge", "Ge", "Ge", "O", "O", "Ge", "Ge", "Ge", "Ge", "O", "O", "O", "O", "O", "O", "Os", "Os", "Os", "O", "O", "O", "O", "O", "O", "Os", "Os", "Os", "O", "O", "O", "O", "O", "O", "Os", "Os", "Os", "O", "O", "O", "O", "O", "O", "Os", "Os", "Os", "O", "O", "O", "O", "O", "O", "Os", "Os", "Os"], "cartesian_positions_angstrom": [[-5.362, 3.481, -16.313], [-2.683, 5.434, -16.305], [-8.012, 1.614, -16.263], [-2.656, 2.625, -15.861], [-5.349, 0.634, -15.795], [-0.03, 4.482, -15.779], [-4.475, 2.302, -15.055], [-1.876, 4.289, -15.014], [-7.186, 0.442, -14.953], [-3.777, 4.043, -14.208], [-6.228, 1.964, -14.027], [-1.031, 0.251, -14.007], [-3.616, 1.363, -13.533], [-1.117, 3.104, -13.511], [-6.5, 4.976, -13.341], [-1.95, 1.444, -12.924], [-4.788, 4.257, -12.775], [-7.778, 3.8, -12.499], [-5.982, 2.257, -12.193], [-3.748, 4.995, -11.589], [-0.613, 4.759, -11.324], [-1.988, 1.561, -10.213], [-6.014, 1.249, -9.987], [-3.9, 5.738, -9.943], [-0.122, 5.718, -9.87], [-6.019, 2.822, -8.075], [-2.012, 2.829, -8.07], [-3.995, 4.23, -8.008], [-0.016, 4.216, -7.961], [-6.02, 1.419, -6.02], [-2.007, 1.419, -6.02], [-4.013, 0.0, -6.02], [0.0, 0.0, -6.02], [-4.013, 4.257, -4.013], [0.0, 4.257, -4.013], [-2.007, 2.838, -4.013], [-6.02, 2.838, -4.013], [-2.007, 1.419, -2.007], [-6.02, 1.419, -2.007], [0.0, 0.0, -2.007], [-4.013, 0.0, -2.007], [0.0, 4.257, 0.0], [-4.013, 4.257, 0.0], [-6.02, 2.838, 0.0], [-2.007, 2.838, 0.0], [-6.02, 1.419, 2.007], [-2.007, 1.419, 2.007], [-4.013, 0.0, 2.007], [0.0, 0.0, 2.007], [-4.013, 4.257, 4.013], [0.0, 4.257, 4.013], [-2.007, 2.838, 4.013], [-6.02, 2.838, 4.013], [-2.007, 1.419, 6.02], [-6.02, 1.419, 6.02], [0.0, 0.0, 6.02], [-4.013, 0.0, 6.02], [-0.022, 4.238, 8.008], [-3.995, 4.259, 8.027], [-6.015, 2.847, 8.034], [-2.017, 2.799, 8.078], [-0.006, 5.691, 9.971], [-6.017, 1.371, 10.012], [-4.008, 5.665, 10.041], [-2.005, 1.431, 10.172], [-7.98, 4.224, 11.909], [-4.105, 4.143, 11.95], [-6.072, 2.736, 12.017], [-2.011, 2.967, 12.146], [-7.547, 5.242, 13.34], [-2.738, 0.801, 13.694], [-4.164, 5.473, 13.976], [-5.677, 1.645, 14.238], [-2.473, 2.365, 14.567], [-7.761, 4.954, 15.056], [-4.295, 2.588, 15.222], [-6.925, 0.855, 15.447], [-1.376, 4.605, 15.484], [-6.81, 3.572, 15.712], [-4.028, 5.252, 15.796], [-1.546, 1.71, 15.974], [-4.992, 3.798, 16.796], [-2.331, 5.706, 16.858], [-7.74, 2.023, 16.888], [-3.18, 4.047, 17.649], [-5.899, 2.209, 17.651], [-0.528, 0.359, 17.713], [-5.844, 5.001, 18.084], [-3.203, 1.218, 18.113], [-0.532, 3.174, 18.154], [-5.028, 0.985, 18.945], [-2.357, 2.881, 18.976], [-7.692, 4.789, 18.974], [-1.5, 4.529, 19.817], [-6.839, 0.741, 19.807], [-4.188, 2.622, 19.799], [-4.176, 5.466, 20.257], [-1.502, 1.684, 20.274], [-6.85, 3.576, 20.265], [-2.35, 0.046, 21.107], [-7.697, 1.937, 21.106], [-5.024, 3.828, 21.1], [-3.197, 4.078, 21.945], [-0.518, 0.297, 21.946], [-5.869, 2.19, 21.947], [-3.196, 1.241, 22.408], [-0.518, 3.132, 22.406], [-5.865, 5.027, 22.403], [-5.024, 0.993, 23.249], [-2.349, 2.884, 23.247], [-7.695, 4.774, 23.242], [-1.498, 4.523, 24.075], [-6.847, 0.736, 24.085], [-4.18, 2.635, 24.09], [-4.187, 5.472, 24.556], [-1.501, 1.692, 24.547], [-6.842, 3.586, 24.549], [-2.351, 0.04, 25.377], [-7.685, 1.948, 25.38], [-5.03, 3.833, 25.404]]}, "structure_relaxed_in_r2scan": {"lattice_angstrom": [[0.0, 5.676, 0.0], [-8.027, 0.0, 0.0], [2.157, 0.558, 42.447]], "species": ["O", "O", "O", "O", "O", "O", "Os", "Os", "Os", "O", "O", "O", "O", "O", "O", "Ge", "Ge", "Ge", "Ge", "O", "O", "Ge", "Ge", "Ge", "Ge", "Ge", "Ge", "Ge", "Ge", "Ge", "Ge", "Ge", "Ge", "Ge", "Ge", "Ge", "Ge", "Ge", "Ge", "Ge", "Ge", "Ge", "Ge", "Ge", "Ge", "Ge", "Ge", "Ge", "Ge", "Ge", "Ge", "Ge", "Ge", "Ge", "Ge", "Ge", "Ge", "Ge", "Ge", "Ge", "Ge", "Ge", "Ge", "Ge", "Ge", "Ge", "Ge", "Ge", "Ge", "O", "O", "Ge", "Ge", "Ge", "Ge", "O", "O", "O", "O", "O", "O", "Os", "Os", "Os", "O", "O", "O", "O", "O", "O", "Os", "Os", "Os", "O", "O", "O", "O", "O", "O", "Os", "Os", "Os", "O", "O", "O", "O", "O", "O", "Os", "Os", "Os", "O", "O", "O", "O", "O", "O", "Os", "Os", "Os"], "cartesian_positions_angstrom": [[-5.378, 3.5, -16.279], [-2.688, 5.439, -16.29], [-8.019, 1.634, -16.25], [-2.667, 2.622, -15.855], [-5.338, 0.647, -15.793], [-0.031, 4.488, -15.796], [-4.484, 2.304, -15.049], [-1.872, 4.286, -15.022], [-7.184, 0.448, -14.961], [-3.751, 4.037, -14.208], [-6.237, 1.971, -14.022], [-1.027, 0.264, -14.092], [-3.63, 1.356, -13.538], [-1.088, 3.133, -13.512], [-6.497, 4.998, -13.33], [-1.932, 1.432, -12.974], [-4.784, 4.271, -12.797], [-7.759, 3.796, -12.487], [-5.95, 2.249, -12.205], [-3.769, 4.975, -11.561], [-0.585, 4.79, -11.337], [-2.006, 1.634, -10.225], [-6.029, 1.199, -9.975], [-3.876, 5.762, -9.943], [-0.183, 5.749, -9.867], [-6.023, 2.82, -8.078], [-2.013, 2.825, -8.04], [-3.993, 4.233, -8.017], [-0.021, 4.222, -7.976], [-6.02, 1.419, -6.02], [-2.007, 1.419, -6.02], [-4.013, 0.0, -6.02], [0.0, 0.0, -6.02], [-4.013, 4.257, -4.013], [0.0, 4.257, -4.013], [-2.007, 2.838, -4.013], [-6.02, 2.838, -4.013], [-2.007, 1.419, -2.007], [-6.02, 1.419, -2.007], [0.0, 0.0, -2.007], [-4.013, 0.0, -2.007], [0.0, 4.257, 0.0], [-4.013, 4.257, 0.0], [-6.02, 2.838, 0.0], [-2.007, 2.838, 0.0], [-6.02, 1.419, 2.007], [-2.007, 1.419, 2.007], [-4.013, 0.0, 2.007], [0.0, 0.0, 2.007], [-4.013, 4.257, 4.013], [0.0, 4.257, 4.013], [-2.007, 2.838, 4.013], [-6.02, 2.838, 4.013], [-2.007, 1.419, 6.02], [-6.02, 1.419, 6.02], [0.0, 0.0, 6.02], [-4.013, 0.0, 6.02], [-0.021, 4.239, 8.016], [-3.99, 4.259, 8.033], [-6.012, 2.852, 8.034], [-2.013, 2.798, 8.08], [-0.006, 5.697, 9.979], [-6.008, 1.371, 10.004], [-3.999, 5.671, 10.048], [-2.002, 1.443, 10.174], [-7.957, 4.227, 11.915], [-4.109, 4.154, 11.964], [-6.072, 2.72, 12.024], [-2.0, 2.98, 12.163], [-7.549, 5.224, 13.355], [-2.702, 0.807, 13.694], [-4.138, 5.5, 13.996], [-5.667, 1.63, 14.262], [-2.467, 2.373, 14.599], [-7.751, 4.945, 15.076], [-4.305, 2.595, 15.224], [-6.913, 0.848, 15.458], [-1.37, 4.605, 15.498], [-6.813, 3.564, 15.744], [-4.028, 5.265, 15.808], [-1.533, 1.708, 15.991], [-5.0, 3.804, 16.807], [-2.342, 5.713, 16.87], [-7.746, 2.018, 16.899], [-3.183, 4.062, 17.666], [-5.906, 2.208, 17.661], [-0.537, 0.356, 17.731], [-5.857, 5.015, 18.079], [-3.224, 1.238, 18.095], [-0.552, 3.169, 18.15], [-5.024, 0.985, 18.935], [-2.353, 2.882, 18.97], [-7.693, 4.783, 18.958], [-1.497, 4.522, 19.825], [-6.833, 0.736, 19.81], [-4.185, 2.622, 19.805], [-4.173, 5.464, 20.231], [-1.498, 1.677, 20.248], [-6.848, 3.568, 20.229], [-2.356, 0.051, 21.1], [-7.701, 1.934, 21.092], [-5.03, 3.831, 21.088], [-3.213, 4.09, 21.938], [-0.531, 0.301, 21.94], [-5.88, 2.197, 21.935], [-3.212, 1.253, 22.37], [-0.532, 3.138, 22.361], [-5.878, 5.036, 22.366], [-5.029, 0.996, 23.214], [-2.353, 2.887, 23.208], [-7.701, 4.773, 23.207], [-1.492, 4.514, 24.053], [-6.847, 0.729, 24.066], [-4.177, 2.63, 24.072], [-4.182, 5.471, 24.499], [-1.496, 1.682, 24.484], [-6.843, 3.576, 24.487], [-2.346, 0.038, 25.336], [-7.689, 1.944, 25.342], [-5.031, 3.833, 25.363]]}}], "notes_on_the_results": {"notes": ["at electron barriers under 0.28 eV the Fermi level is inside r²SCAN's own conduction band, whose electrons may hold the barrier up", "in its cell the two crystals have mixed, so the interface isn't abrupt: the barrier there is that of the mixed layer found, and not of the contact's own crystal and face, and the interface energy includes the heat of that reaction, as far as this thin cell and short search let it go", "the search could add or remove atoms at the chemical potentials given, as if from a reservoir, and the interface energy includes what that gained; had the two crystals been their only source, with pure elements left over, the same cells would give −0.33 J/m², or less if those elements reacted in turn"]}, "run_times": ["structure search with the learned potential PET-MAD (120 atoms): 837 s on 16 vCPUs (AMD EPYC).", "r²SCAN relaxation in our DFT code (120 atoms): 205 s on 16 vCPUs (Intel Xeon).", "r²SCAN single point in our DFT code (120 atoms): 389 s on 16 vCPUs (AMD EPYC)."]}